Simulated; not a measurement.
{"formula": "Ti4InC2As", "space_group": "P-6m2", "property": "electric field gradients and quadrupole couplings", "method": {"name": "r²SCAN", "program": "dft", "known_error": "In our tests on 74 crystals, 83 quadrupole couplings of various elements lay typically 10% from the measured ones, and within 25% four times in five, though small ones can be far off."}, "notes": ["The gradients are for atoms at rest. Vzz is the tensor's principal value of largest size. A coupling is the size of eQVzz/h, for the isotope's tabulated quadrupole moment Q (Stone, IAEA, INDC(NDS)-0833, 2021). A site's number counts its element's sites in the structure's order.", "Spin–orbit coupling is left out, which can move the gradients at and beside In. In our tests it moved some heavy elements' by next to nothing, and Bi's in Bi₂Se₃ by over half."], "caution": "Some of these results are doubtful; see the notes after them.", "structure": {"cell": {"a": 3.165, "c": 13.063}, "sites": [["Ti", "2g", 0, 0, 0.3566], ["Ti", "2h", "1/3", "2/3", 0.185], ["In", "1a", 0, 0, 0], ["C", "2i", "2/3", "1/3", 0.2683], ["As", "1d", "1/3", "2/3", 0.5]], "relaxed_in": "r²SCAN", "starting_structure": "a calculated one from the Open Quantum Materials Database"}, "values": {"sites": {"Ti1": {"Vzz_1e21_V_per_m2": 0.34, "asymmetry": 0.0, "isotope": "49Ti", "quadrupole_coupling_size_MHz": 2.02, "highest_NQR_line_MHz": 0.433}, "Ti2": {"Vzz_1e21_V_per_m2": 2.56, "asymmetry": 0.0, "isotope": "49Ti", "quadrupole_coupling_size_MHz": 15.3, "highest_NQR_line_MHz": 3.27}, "In": {"Vzz_1e21_V_per_m2": -24.2, "asymmetry": 0.0, "isotope": "115In", "quadrupole_coupling_size_MHz": 451, "highest_NQR_line_MHz": 75.2}, "C": {"Vzz_1e21_V_per_m2": 0.21, "asymmetry": 0.0}, "As": {"Vzz_1e21_V_per_m2": -11.1, "asymmetry": 0.0, "Vzz_axis": "along c", "isotope": "75As", "quadrupole_coupling_size_MHz": 83.6, "highest_NQR_line_MHz": 41.8}}}, "ground_state": {"method": "r²SCAN", "program": "dft", "energy_above_hull_meV_per_atom": 35, "magnetic_order": "none"}, "notes_on_the_results": {"notes": ["By Löwdin's projections, As's p orbital along the axis of Vzz holds 1.38 electrons, and the two across it 1.21 each on average. These counts move charge from anions to cations, so they compare only between sites with like neighbours, and to about 0.03 electron. In our tests an imbalance of under 0.2 electron followed the gradient poorly.", "At Ti1, Ti2, In and C, a coarser mesh of k-points may change the gradient by up to a quarter, or by 0.04 × 10²¹ V/m² where it is small."]}, "run_times": {"this_property": ["r²SCAN single point with electric field gradients (8 atoms, 4,732 k-points): 15 s on 16 vCPUs (AMD EPYC).", "r²SCAN single point with electric field gradients (8 atoms, 2,000 k-points): 32 s on 4 vCPUs (AMD EPYC).", "r²SCAN single point (8 atoms, 1,024 k-points): 24 s on 4 vCPUs (AMD EPYC).", "Together these used 7.7 vCPU-minutes."]}}